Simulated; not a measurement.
{"formula": "TaFeOsAl", "space_group": "F-43m", "property": "Bader charges", "method": {"name": "r²SCAN, with Bader's analysis of the density", "program": "our DFT code", "known_error": "In our tests on over 100 crystals, our DFT code's and VASP's mean charges of an element differed by 0.01 e in the median, and by about 0.3 e at most, in perchlorates, where our DFT code's match a calculation with all the electrons."}, "notes": ["A Bader charge is not an oxidation state: in a salt it's usually smaller, and in an alloy it also counts how the atoms share the space.", "Our own script averages the atoms' charges, and gives any maximum of the density on a bond between two like atoms of a non-metal or metalloid to those atoms.", "The values leave out spin–orbit coupling.", "The remaining notes are on the crystal's structure and ground state.", "r²SCAN puts the magnetic metals Cr, Fe and Co too low in energy beside many of their compounds, so one that has been made can seem unstable, most of all where that element is among its competing phases.", "In an intermetallic compound, boride, carbide or silicide of a transition metal, the gap in r²SCAN can be too wide as well as too narrow."], "structure": {"cell": {"a": 6.056}, "sites": [["Ta", "4a", 0, 0, 0], ["Fe", "4c", 0.25, 0.25, 0.25], ["Os", "4d", 0.75, 0.75, 0.75], ["Al", "4b", 0.5, 0.5, 0.5]], "relaxed_in": "r²SCAN", "starting_structure": "a calculated one from the Open Quantum Materials Database"}, "values": {"mean_charges_e": {"Ta": 1.34, "Fe": -0.6, "Os": -2.77, "Al": 2.04}, "mean_basin_volumes_Å3": {"Ta": 12.4, "Fe": 13.6, "Os": 24.3, "Al": 5.1}}, "ground_state": {"method": "r²SCAN", "program": "our DFT code", "energy_above_hull_meV_per_atom": 7, "magnetic_order": "none"}, "run_times": {"this_property": ["Our DFT code, r²SCAN single point with Bader charges (4 atoms, 9×9×9 k-mesh): 7 s on 4 vCPUs (AMD EPYC)."]}}